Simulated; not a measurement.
{"property": "adsorption energy", "adsorbate": "MoO2Cl2", "adsorbate_name": "dichlorodioxomolybdenum", "adsorbate_formula": "Cl2MoO2", "surface": "bare tetragonal W₂N(001), of the β-Mo₂N type", "series": ["Adsorption of MoO2Cl2 on the bare (100) faces of cubic nitrides and carbides, changing the compound"], "definition": "The energy of the slab with one adsorbate, less those of the relaxed clean slab and the free adsorbate, so that a negative one means binding. It has no zero-point, thermal or spin–orbit term.", "method": "Plane-wave PAW DFT, with a dipole correction and Gaussian smearing of 0.2 eV, extrapolated to none. r²SCAN+rVV10 relaxed the slabs at a cutoff of 570 eV with a shifted 2×2 mesh, and their energies are single points with a Γ-centred 3×3 mesh. rev-vdW-DF2 and vdW-DF2 each relaxed the lowest structure and its references again, with no search of its own (so a looser form may be lower in it) and with the slab scaled to its own lattice, at 510 eV (570 for vdW-DF2). The free adsorbate is in a box, at Γ with 0.01 eV of smearing. The DFT code's cutoffs are the middle of a smooth edge, and its single points have its search for lower electronic states. The slab's runs have no spin, and that with the adsorbate was tested for a magnetic state.", "slab": "The slab was cut from the bulk crystal, with 4 atomic layers. The lowest 2 are held at the bulk's places. The best arrangements from annealing with the learned potential PET-MAD-S were at most 0.01 eV lower in DFT. Its cell has 64 W and 32 N, and one adsorbate on one side, which is 0.68 per nm².", "search": "The learned potential PET-MAD with D3 and another learned potential proposed poses from 208 starts and 48 further moves. DFT took a few steps in 7 trials, and went on to relax 3. The search was for the whole molecule, and didn't look for its reactions, whose products may lie much lower. Starts were put in contact, so a barrier may lie between the gas and a structure here.", "known_errors": "Against 5 measured energies of small molecules on RuO₂, IrO₂ and TiN, r²SCAN+rVV10 failed our check. It missed them by 0.47 eV on average (41% of their mean), mostly binding too strongly. The other methods' errors in the energies were 31% in rev-vdW-DF2, 17% in vdW-DF2 and 36% in RPBE. None of those adsorbates had Cl or Mo. Against the RPA on its own structures, on Cu, Ru, Mo and TiN, r²SCAN+rVV10 bound molecules more strongly by 0.42 eV on average (44%, in 38 cases), and atoms and radicals by 0.45 eV (12%, in 17). rev-vdW-DF2 did so by 21% and 13%. In 70 random cases, two searches that were at least as thorough as this one differed by over 0.05 eV in five (by up to 1.2 eV, or about 50%), and in a sixth only one of them found a minimum with the molecule whole. So a lower structure is missed in a few per cent or more. In 25 cases, 1.3 to 2 times the area moved the energy by 0.02 eV on average (1%), and 0.19 at most. On ten metallic faces two more held layers moved CO's and O's energies by 0.06 eV on average (2%), and by 0.13 at most.", "notes": ["This ordered crystal is a model of the cubic phase, whose N atoms are disordered.", "The energies here count from a higher, metastable form."], "adsorption_energy_eV": {"r²SCAN+rVV10": -6.95, "rev-vdW-DF2": -6.17, "vdW-DF2": -5.32}, "agreement": "The 3 functionals agree on the sign. They span 1.63 eV, or 23% of r²SCAN+rVV10's value.", "log10_of_the_desorption_rate_per_s": {"about": "Only an estimate, which takes the binding energy for the barrier. Its prefactor of 1e16 per second is assumed, and could be off by two or three powers of ten. Each 0.1 eV of error in the energy is about another, and r²SCAN+rVV10 mostly binds too strongly, so the true rate is probably higher, and may lie outside the range. A reaction may come first.", "150 °C": {"r²SCAN+rVV10": -67, "range_over_the_functionals": [-67, -47]}, "300 °C": {"r²SCAN+rVV10": -45, "range_over_the_functionals": [-45, -31]}}, "in_r²SCAN+rVV10": {"geometry": {"about": "A bond here is a distance within 0.4 Å of the sum of two covalent radii, or 0.3 Å with H.", "binding": "2 of its O are each bonded to 1 W of the surface; its Mo is bonded to 2 W of the surface; 2 of its Cl are each bonded to 1 W of the surface.", "bonds_to_the_surface": {"adsorbate O (which had bonds to 1 Mo) to surface W (which had 3 N among its neighbours)": {"ang": [1.94], "bond_index_ICOBI": [0.75]}, "adsorbate O (which had bonds to 1 Mo) to surface W (which had 2 N among its neighbours)": {"ang": [1.97], "bond_index_ICOBI": [0.69]}, "adsorbate Mo (which had bonds to 2 Cl and 2 O) to surface W (which had 3 N among its neighbours)": {"ang": [2.86], "bond_index_ICOBI": [0.48]}, "adsorbate Cl (which had bonds to 1 Mo) to surface W (which had 3 N among its neighbours)": {"ang": [2.45], "bond_index_ICOBI": [0.48]}, "adsorbate Cl (which had bonds to 1 Mo) to surface W (which had 2 N among its neighbours)": {"ang": [2.46], "bond_index_ICOBI": [0.46]}, "adsorbate Mo (which had bonds to 2 Cl and 2 O) to surface W (which had 2 N among its neighbours)": {"ang": [2.99], "bond_index_ICOBI": [0.37]}}, "height_of_its_lowest_Mo_over_the_outermost_N_and_W_ang": 1.81, "its_most_changed_bonds_free_and_adsorbed_ang": {"Mo–Cl": [[2.249, 2.518], [2.249, 2.51]], "Mo–O": [[1.675, 1.871], [1.675, 1.848]]}, "largest_move_in_the_slab_but_for_H_ang": {"W": 0.24}, "shortest_distance_to_its_periodic_images_ang": 8.74}, "parts_of_the_energy_eV": {"straining_the_slab": 0.76, "straining_the_adsorbate": 5.31, "joining_the_two_in_those_shapes": -13.02}, "rVV10's_term_within_the_whole_eV": -0.71, "bader_charges_e": {"net_on_the_adsorbate's_atoms": -1.8, "at_its_closest_bonds_before_and_after": {"adsorbate O (which had bonds to 1 Mo)": [-0.75, -1.02], "surface W (which had 3 N among its neighbours)": [1.0, 1.35], "adsorbate Cl (which had bonds to 1 Mo)": [-0.48, -0.62], "adsorbate Mo (which had bonds to 2 Cl and 2 O)": [2.46, 1.47]}}, "dipole_of_the_free_adsorbate_debye": 1.22, "work_function_clean_and_covered_eV": [3.88, 4.19], "d_band_centre_of_the_clean_site_from_the_fermi_level_eV": {"W": -0.34}, "vibrations": {"about": "Harmonic and unscaled. The slab is fixed but for atoms bonded to the adsorbate (unless 6.5 or more times as heavy as their partner), so some modes are partly the slab's. The zero-point change is with all of it fixed. The adsorbed list has only modes with over 12% of their kinetic energy on the adsorbate. Modes against the surface are rough, and those under 100 cm⁻¹ aren't listed.", "free_per_cm": [1036, 1007, 458, 440, 344, 240, 207, 177, 117], "adsorbed_per_cm": [699, 685, 501, 457, 332, 307, 283, 267, 250, 208, 202, 176, 163, 155, 145, 143, 132, 128, 119, 102], "change_of_zero_point_energy_on_adsorption_eV": 0.04}, "other_relaxed_structures": [{"binding": "Its Mo is bonded to 1 W of the surface; 2 of its O are each bonded to 1 W of the surface; 2 of its Cl are each bonded to 1 W of the surface.", "closest_bonds": ["adsorbate Mo (which had bonds to 2 Cl and 2 O) to surface W (which had 2 N among its neighbours), 2.29 Å", "adsorbate O (which had bonds to 1 Mo) to surface W (which had 3 N among its neighbours), 1.93 Å"], "energy_from_the_same_zero_eV": -6.34}, {"binding": "It is split into ClMoO2 (bonded to the surface's N and W) and Cl (bonded to the surface's W). Within the adsorbate 1 Mo–Cl bond opened. Within the slab 1 W–N bond opened.", "energy_from_the_same_zero_eV": -6.13}], "structure": {"about": "In Å, from the slab's nearest atom, with z along the outward normal.", "cell_ang": [[12.103, 0.0, 0.0], [0.0, 12.103, 0.0], [0.0, 0.0, 27.0]], "adsorbate": ["Mo -1.37 1.42 1.84", "O 0.01 0.16 1.94", "O -2.80 0.24 1.86", "Cl -2.99 3.27 2.38", "Cl 0.38 3.14 2.34"], "nearest_atoms_of_the_slab": ["W 0.00 0.00 0.00", "W -2.90 0.14 -0.10", "W -2.63 3.16 -0.04", "W 0.23 3.03 -0.11", "N -4.42 1.58 -0.04", "N -1.34 -1.58 0.15", "N 1.75 1.56 -0.03", "N -1.28 4.73 0.15", "W -1.33 1.56 -1.86", "W -6.00 -0.02 -0.11", "W -2.85 -2.99 -0.12", "W 3.33 3.16 -0.11", "W 3.18 0.09 -0.24", "W 0.20 -3.02 -0.22", "W -5.85 3.04 -0.24", "W 0.21 6.15 -0.11", "W -2.86 6.16 -0.22"]}}, "as_the_other_functionals_relaxed_it": {"rev-vdW-DF2": {"lattice_longer_by_percent": 0.4, "bond_from_its_O_to_W_ang": 1.95}, "vdW-DF2": {"lattice_longer_by_percent": 2.9, "bond_from_its_O_to_W_ang": 1.98, "note": "Relaxed again without the adsorbate, its slab ended 0.08 eV below its first form in this functional, and its energies count from that lower one."}}, "orbital_levels_from_the_vacuum_eV": {"about": "An empty level within 1.2 eV of the vacuum is left out.", "r²SCAN+rVV10": {"free_adsorbate": {"highest_filled": -8.68, "lowest_empty": -4.51}}}, "runs_below": "They are those on the slab with its adsorbate, and any that ran out of memory. The references' had like inputs, and are left out with their warnings. The first steps were stopped after six on purpose, which the DFT code can call a failure.", "run_times": ["relaxations with a learned potential, and not DFT (101 atoms): 34 s on one shared H100.", "search for poses with the learned potential PET-MAD-S 1.6.0 and D3 (101 atoms): 489 s on 16 vCPUs (Intel Xeon).", "r²SCAN+rVV10 first steps from several poses in the DFT code, 2 runs (101 atoms): 1,138 to 1,300 s each on 8 vCPUs (Intel Xeon).", "r²SCAN+rVV10 relaxation, 3 runs (101 atoms): 246 to 761 s each on 8 vCPUs (AMD EPYC, Intel Xeon).", "r²SCAN+rVV10 forces at displaced structures, for vibrations, in the DFT code (101 atoms): 5,579 s on 8 vCPUs (Intel Xeon).", "r²SCAN+rVV10 single point (101 atoms): 2,062 s on 32 vCPUs (AMD EPYC).", "r²SCAN+rVV10 single point, 2 runs (101 atoms): 777 to 937 s each on 16 vCPUs (Intel Xeon).", "rev-vdW-DF2 relaxation (101 atoms): 567 s on 8 vCPUs (Intel Xeon).", "rev-vdW-DF2 single point (101 atoms): 85 s on 16 vCPUs (AMD EPYC).", "vdW-DF2 relaxation (101 atoms): 354 s on 8 vCPUs (AMD EPYC).", "vdW-DF2 single point (101 atoms): 90 s on 16 vCPUs (AMD EPYC)."]}